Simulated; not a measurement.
{"formula": "RbCaZnF6", "space_group": "Imma", "property": "orbital make-up of the electronic states", "method": {"name": "r²SCAN, with Löwdin's projections of the states", "program": "our DFT code", "known_error": "In our tests on 61 crystals, our DFT code and VASP agreed within 0.05 eV on a centre and 1 point on a share nine times in ten, but another choice of orbitals often changes a share by 10 to 60% of itself, and typically moves a centre by 0.1 eV, or by 0.3 for an early metal's d and 0.7 for a metal's p."}, "notes": ["Our DFT code projects the states on free atoms' orbitals, made orthogonal by Löwdin's method, and our own script averages over energy, so counts and shares are approximate.", "A shell's centre is the mean energy of the middle 80% of its filled states, over all its element's atoms, and its marks are the means around their 10% and 90% points. Its count includes its share of the bonds, so a formally empty shell has one too.", "What a shell has below the lowest energy that is counted, as in the 2s bands of N, O and F, is left out, so its count can be short.", "In our tests against measurement (in arXiv:1505.05245 and arXiv:2007.11150), r²SCAN put the d states of Zn and Cd 1.6 to 3.2 eV too high.", "Energies are from the valence-band top, and states are counted down to −12 eV, or −17 for Rb 4p and Zn 3d. A shell may have gaps between its marks, so its centre is a mean and needn't be a level. Weight in a distant band can pull a mark far out, and the centre too.", "The shares of the highest filled and the lowest empty state are means over any states that are degenerate with them. Those within 0.3 eV can differ, since a flatter band nearby can outweigh that state.", "The rest of the states lies in shells that aren't named, such as most elements' outer s, or in no orbital, as between the atoms. Most metals' empty p shells aren't projected on, so their neighbours' counts and shares take in part of that weight.", "The empty d shell of Ca is projected on for the shares, and not for the counts.", "The d shell of Ca is wide enough to take in part of the neighbours' states, so its weight in the filled states can be too high.", "These states are calculated without spin–orbit coupling, which would split Rb 4p.", "The remaining notes are on the crystal's structure and ground state.", "By the formula's charges, its anions' p bands have holes, which r²SCAN tends to spread too far. A real crystal would probably trap those, on single anions or between two, and so have a wider gap.", "r²SCAN can choose the wrong magnetic order, or give one to a crystal that really has none."], "values": {"filled_shells": {"Rb 4p": {"electrons_per_atom": 6.0, "centre_eV": -6.85, "lower_mark_eV": -7.0, "upper_mark_eV": -6.5}, "Zn 3d": {"electrons_per_atom": 9.7, "centre_eV": -4.67, "lower_mark_eV": -5.7, "upper_mark_eV": -1.8}, "F 2p": {"electrons_per_atom": 5.7, "centre_eV": -1.75, "lower_mark_eV": -4.1, "upper_mark_eV": -0.7}}, "shares_within_0.3_eV_of_the_valence_band_top_percent": {"F 2p": 77, "Zn 3d": 21, "the rest": 1}, "shares_within_0.3_eV_of_the_conduction_band_bottom_percent": {"F 2p": 72, "Zn 3d": 26, "the rest": 1}, "shares_of_the_highest_filled_state_percent": {"F 2p": 77, "Zn 3d": 22, "the rest": 1}, "shares_of_the_lowest_empty_state_percent": {"F 2p": 71, "Zn 3d": 27, "Ca 3d": 1, "the rest": 1}}, "structure": {"cell": {"a": 7.405, "b": 7.571, "c": 9.774}, "sites": [["Rb", "4e", 0, 0.25, 0.6529], ["Ca", "4c", 0.25, 0.25, 0.25], ["Zn", "4a", 0, 0, 0], ["F", "4e", 0, 0.25, 0.079], ["F", "4e", 0, 0.25, 0.3712], ["F", "16j", 0.1792, 0.0323, 0.8669]], "relaxed_in": "r²SCAN", "starting_structure": "a calculated one from the Alexandria database"}, "ground_state": {"method": "r²SCAN", "program": "our DFT code", "energy_above_hull_meV_per_atom": 31, "magnetic_order": "antiferromagnetic"}, "notes_on_the_results": {"notes": ["The highest energy at which Rb 4p holds most of the states is −6.71 eV, and the next band begins 0.55 eV above that."]}, "run_times": {"this_property": ["Our DFT code, r²SCAN single point with density of states, 2 runs (18 atoms, 6×6×6 k-mesh, 11×11×11 k-mesh for the density of states, spin-polarised): 67 s to 2.7 min each on 16 vCPUs.", "Of these, the runs added for the analysis of the shells (methods run: r²SCAN) used 43 vCPU-minutes.", "Of these, the runs added for the analysis of the band edges (methods run: r²SCAN) used 18 vCPU-minutes.", "A calculation may also rest on runs that weren't added for it."]}}